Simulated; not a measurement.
{"formula": "Sc3AsS", "space_group": "Pnma", "property": "magnetic ground state among collinear orders", "method": {"name": "r²SCAN", "program": "dft", "known_error": "On metals with no moment on V to Ni or in an f shell in our tests, it told rightly whether a magnet has a net moment or is an antiferromagnet in 4 of 7, gave moments to 7 of 18 that have no magnetic order, and made weak magnets' moments several times too large. Its competing phases and elements may have used one too. Put on one zero, their energies agreed within 0.13 meV per atom in nine of ten, but about one magnetic run in fifty ended in another state."}, "notes": ["The moments are spins alone, and a site's is that within a sphere whose radius is about 0.4 of its atom's shortest bond.", "A label such as Sc2 counts that element's sites, in the structure's order."], "caution": "Some of these results are doubtful; see the notes after them.", "values": {"magnetic_order": "antiferromagnetic", "kind_of_order_is_decided_in_this_method": false, "net_moment_μB_per_formula_unit": 0.0, "site_moments_μB": {"Sc2": [0.16, -0.16], "Sc3": [0.08, -0.08]}, "list_of_orders": [{"order": "parallel spins", "energy_meV_per_magnetic_atom": 0}, {"order": "the ground state's order (spins opposed in all of the Sc2–Sc2 pairs at 6.38 Å)", "energy_meV_per_magnetic_atom": 0.6}, {"order": "parallel spins on Sc2 with Sc3 opposed (0.2 μB on only 1/4 of the Sc)", "energy_meV_per_magnetic_atom": 1.0}, {"order": "no moments", "energy_meV_per_magnetic_atom": 5.9}]}, "structure": {"cell": {"a": 7.128, "b": 3.784, "c": 14.22}, "sites": [["Sc", "4c", -0.0023, 0.25, 0.0992], ["Sc", "4c", 0.1406, 0.25, 0.5639], ["Sc", "4c", 0.3399, 0.25, 0.7766], ["As", "4c", 0.3796, 0.25, 0.2047], ["S", "4c", 0.2526, 0.25, 0.9526]], "relaxed_in": "r²SCAN", "starting_structure": "a calculated one from the Alexandria database"}, "ground_state": {"method": "r²SCAN", "program": "dft", "energy_above_hull_meV_per_atom": 31}, "notes_on_the_results": {"notes": ["By their coarse meshes of k-points, the list's energies can be several meV off.", "The magnetic order is undecided, since the lowest states are too close to rank with confidence. One of them has a net moment of 0.3 μB per formula unit, and the values are for another. Spins are parallel out to 6.29 Å, and opposed in all of the Sc2–Sc2 pairs at 6.38 Å and in none at 7.13 Å. The spins form (001) layers 1.8 to 5.3 Å apart, two up and two down. DFT often gives a metal weak moments that the real one lacks, so this one's may not be real.", "This is the lowest state found from 12 collinear starts. The list's distances and energies, per magnetic atom, are from rougher runs with fewer k-points, on the structure relaxed from parallel spins. With the full k-points, and relaxed only where that promised a gain, this state lies 1.4 meV per magnetic atom below the state whose large Sc spins are parallel. Relaxing this order promised next to no gain, so its structure is the one to which the parallel start relaxed. The atoms that count as magnetic here are 1/3 of the Sc."]}}